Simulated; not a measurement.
{"title": "HF breaking the Si–Si back bond of (*Si)₃SiBr, on Si(111), with one Br on each top Si atom", "sort": "cleavage of a back bond", "process": "chemical etching, by neutral molecules or atoms in a vacuum, with no ions, light or solvent", "equation": "(*Si)₃SiBr + HF(g) → (*Si)₂SiBrF + *SiH", "notation": "A star marks an atom that is bound to the rest of the solid, a dot a dangling bond, and (g) one molecule or atom in the gas.", "surface": "Si(111), with one Br on each top Si atom. It was made from the H-ended face, with Br in place of each H.", "molecules": ["HF, hydrogen fluoride"], "series": [{"series": "A molecule breaks one of a surface atom's bonds (the proton's relay: none; the surface: Si(111), with one Br on each top Si atom; the site: 1; the bond: to *Si (a back bond); the atom's end groups: Br; the atom's bonds to the solid: 3)", "what_changes": "the etchant", "here": "HF"}, {"series": "A molecule breaks one of a surface atom's bonds (the etchant: HF; the proton's relay: none; the atom's end groups: Br; the atom's bonds to the solid: 3; the kind of bond: one to the solid)", "what_changes": "the surface and its site", "here": "Si(111), with one Br on each top Si atom; site 1; (*Si)₃SiBr; bond to *Si (a back bond)"}, {"series": "A molecule breaks one of a surface atom's bonds (the etchant: HF; the proton's relay: none; the surface: Si(111), with one Br on each top Si atom; the site: 1; the atom's end groups at first: Br; the kind of bond: one to the solid; the earlier steps' gas: Br₂)", "what_changes": "the number of earlier steps on that atom", "here": "0, (*Si)₃SiBr, bond to *Si (a back bond)"}], "method": {"slab": "The slab was cut from the bulk crystal, with 3 bilayers and an H-capped back. The lowest bilayer and its H are held. For this record DFT relaxed all but the 27 held atoms of the slab's 72 (Si₅₄H₉Br₉), in a periodic cell of 11.53 by 11.53 Å at 120° (1.15 nm²) that is 30 Å high. The cell's sides and the held atoms' places were set beforehand, with our DFT code, another plane-wave PAW code.", "dft": "Plane-wave PAW DFT in VASP 6.6.1, with a cutoff of 500 eV, a 2×2 mesh of k-points shifted from Γ by 0.5 and 0.5 of a step, Gaussian smearing of 0.01 eV and a dipole correction. Each gas is one molecule in a box, at the same cutoff. The PAW datasets are VASP's Br_GW, F_GW_new, H_GW and Si, whose projectors are applied in real space on slabs. Structures were converged on r²SCAN+rVV10's own forces, to 0.03 eV/Å unless a doubt says otherwise, by our optimiser, in which a learned potential only chooses the next point. Each energy is then a single point from a fresh start, with its total moment held at a whole number. Where a closed shell on a slab had orbitals that polarise easily, or a narrow gap, a start with opposed moments was tried too, and a triplet if that won, if the gap was narrow or, in r²SCAN+rVV10, if one atom had filled and empty levels close together. A molecule with a small gap was tried at other total moments. Other methods began from r²SCAN+rVV10's moments, and on a slab kept an open shell's total. The lowest state is given, and that search can miss a lower one. The values in HSE06-D3(BJ), rev-vdW-DF2 and RPBE are such single points on r²SCAN+rVV10's structures, and not those methods' own minima or saddles. RPBE has no dispersion term, so can put a state that dispersion binds, as it does a large adsorbed molecule, far too high. Short launches in RPBE start each run, seed its spins, and print the charges of r²SCAN+rVV10's orbitals, which they then hold still. Their energies and forces, of which VASP can warn, aren't used. HSE06's exact exchange is on VASP's coarser grid (PRECFOCK = Fast), which by an estimate puts about 1% of such cases off by 0.02 to 0.05 eV, or over 10% of a small value.", "search": "Paths were searched with the potential PET-MAD (PET-MAD-S 1.6, learned from r²SCAN without spin), with D3(BJ) added. From 3 choices of reacting atoms it relaxed 108 poses with the bonds half made, tried to climb from 14 of them to saddles, and drove the bonds from 10 other starts, and found 11 paths, repeats included. 6 of the lowest paths were then tried in DFT. The record gives one that runs downhill from the gas if there is one, and otherwise the lowest, preferring those without side reactions. Each saddle has a negative curvature in DFT, and was followed down on both sides. A lower path, or another reaction altogether, may exist. Any barrier between the gas and the path's start wasn't searched for in DFT. Beside those counts, a second search from 32 new starts, with another learned potential, offered DFT two further paths. The lowest product was also sought by a second search, from new starts.", "zero_point_terms": "They are harmonic, from the vibrations of 10 atoms at and around the reacting bonds, with all the others held. DFT's are from central differences of 0.03 Å, which soften the turning of an X–H, so that a free H₂'s or HF's reads up to about 200i cm⁻¹. "}, "known_errors": ["Where 17 saddles from the same search were set against experiments, mostly for small molecules on silicon and metals, r²SCAN+rVV10's energy from the gas was off by 0.38 eV on average (70% of their mean size), and too low in 16. Against seven measured activation energies of eliminations from silanes, halodisilanes and germanes in the gas, r²SCAN+rVV10 with zero-point terms was off by 0.18 eV on average (8%), and missed our mark on the changes between like reactions (0.28 eV off, or about 100% of their mean size). On those molecules ωB97M-V (7%) and CCSD(T) (5%) met our marks. The highest step of one atom's removal didn't predict the measured activation energies of eight whole etches of Si and SiO₂, and missed our mark. Three of those, all by halogens or their atoms, had a stage for which no path to a stable product was found, and the other five were off by 0.8 eV on average (about 80%). These checks, and any counts of repeated searches, are from calculations in our DFT code, another code. The quickest 26 of 28 steps that were searched afresh in both codes had the same sort of outcome, though in one a search found only a part of the path. Their r²SCAN+rVV10 barriers and other energies differed by a mean 0.018 eV (under 2%), and by at most 0.05 eV but for two reaction energies (0.13 and 0.28 eV), whose searches probably found different products. The other 2 weren't compared.", "In a random 44 steps with a whole barrier, a harder search from another seed moved that by a mean 0.04 eV (3%), and lowered no highest saddle by over 0.05 eV, but in two it found only a barrier 0.3 or 0.5 eV (5 or 48%) higher. Of eight with a partial or stray path, it lowered one by 1.05 eV (75% of those barriers' mean). Of 11 with no barrier, it gave a saddle in one. ", "Energies are electronic ones, extrapolated to no smearing, with no zero-point, thermal or entropy terms and no spin–orbit coupling. They hold for this slab and coverage, and the slab's size wasn't varied for this case."], "doubts": ["Some of these results are doubtful; see the notes after them."], "reacting_bonds": {"mechanism_searched": "The reacting Si atom gains F, and the Si atom from which it parts gains H.", "site_and_mechanism": "directly", "bonds_to_form": ["Si46–F73", "Si45–H74"], "bonds_to_break": ["F73–H74", "Si46–Si45"]}, "outcome": "Two saddles were found on the path.", "values": [{"quantity": "barrier", "definition": "The energy of saddle 1 less that of the adsorbed complex. It's the path's largest rise from a minimum to a later saddle. The path itself starts 1.09 eV above the latter, and no barrier between those two was calculated.", "eV": {"r²SCAN+rVV10": 2.62, "HSE06-D3(BJ)": 2.83, "rev-vdW-DF2": 2.49, "RPBE": 2.95}, "agreement": "The slab's 3 methods with dispersion span 0.34 eV, or 13% of r²SCAN+rVV10's value.", "zero_point_term_to_add_eV": {"r²SCAN+rVV10": -0.11}}, {"quantity": "saddle's energy from the gas", "definition": "The energy of saddle 1 less that of the reactants apart. It's negative where the saddle lies below the gas's level.", "eV": {"r²SCAN+rVV10": 2.41, "HSE06-D3(BJ)": 2.67, "rev-vdW-DF2": 2.32, "RPBE": 2.95}, "agreement": "The slab's 3 methods with dispersion agree on the sign, and span 0.35 eV, or 15% of r²SCAN+rVV10's value. RPBE, without dispersion, has the same sign as r²SCAN+rVV10.", "zero_point_term_to_add_eV": {"r²SCAN+rVV10": -0.08}}, {"quantity": "reverse barrier", "definition": "The energy of saddle 1 less that of the path's end. It's the largest such rise on the way back from the path's end.", "eV": {"r²SCAN+rVV10": 1.58, "HSE06-D3(BJ)": 1.73, "rev-vdW-DF2": 1.46, "RPBE": 1.55}, "agreement": "The slab's 3 methods with dispersion span 0.27 eV, or 17% of r²SCAN+rVV10's value.", "zero_point_term_to_add_eV": {"r²SCAN+rVV10": -0.12}}, {"quantity": "adsorption energy", "definition": "The energy of the adsorbed complex less that of the reactants apart. It's negative where the gas binds, before it reacts. Only places near the reacting sites were searched.", "eV": {"r²SCAN+rVV10": -0.21, "HSE06-D3(BJ)": -0.17, "rev-vdW-DF2": -0.17, "RPBE": -0.01}, "agreement": "The slab's 3 methods with dispersion agree on the sign, and span 0.04 eV, or 19% of r²SCAN+rVV10's value.", "zero_point_term_to_add_eV": {"r²SCAN+rVV10": 0.03}}, {"quantity": "reaction energy", "definition": "The energy of the path's end less that of the reactants apart. It's negative where the step releases energy. The product is the minimum in which this path ends, and may not be the lowest.", "eV": {"HSE06-D3(BJ)": 0.94, "rev-vdW-DF2": 0.86, "RPBE": 1.39}, "zero_point_term_to_add_eV": {"r²SCAN+rVV10": 0.04}}, {"quantity": "reaction energy to the lowest product found", "definition": "The same equation's energy, to the lowest product of a separate search over sites and conformers, which a learned potential proposed and DFT relaxed. No path to that product was calculated. This case's series take this value. Its route or site: directly. In it Si37 is bonded to H74, Si31, Si49 and Si50; Si46 is bonded to F73, Br64, Si43 and Si45; F73 is bonded to Si46; H74 is bonded to Si37.", "eV": {"r²SCAN+rVV10": 0.56, "HSE06-D3(BJ)": 0.78, "rev-vdW-DF2": 0.6, "RPBE": 1.19}, "agreement": "The slab's 3 methods with dispersion agree on the sign, and span 0.22 eV, or 39% of r²SCAN+rVV10's value. RPBE, without dispersion, has the same sign as r²SCAN+rVV10."}], "rate_constants": {"about": "log₁₀ of rates in s⁻¹ over one saddle at one site, by harmonic transition-state theory. Each takes its method's energies, and r²SCAN+rVV10's quantum vibrations of the atoms that the zero-point terms cover, with those under 50 cm⁻¹ raised to that. The spread is that of the methods with dispersion. It isn't the whole error, since tunnelling, other paths, anharmonic motion and the other atoms' entropy are left out. None is given where a barrier is too low for the theory, or from a molecule that the method binds by under 3kT. They haven't been checked against measurements, and aren't rates of growth or etching.", "tables": [{"of": "From the gas over saddle 1. It's for a free site and an ideal gas at 1 Torr, and holds while adsorbed molecules mostly desorb again. None is given where they would mostly fill the site.", "rates": [{"celsius": 25, "log10_per_second": {"r²SCAN+rVV10": -36.5, "HSE06-D3(BJ)": -40.8, "rev-vdW-DF2": -35.0, "RPBE": -45.6}, "spread_in_decades": 5.8}, {"celsius": 250, "log10_per_second": {"r²SCAN+rVV10": -19.7, "HSE06-D3(BJ)": -22.2, "rev-vdW-DF2": -18.8, "RPBE": -24.9}, "spread_in_decades": 3.4}, {"celsius": 600, "log10_per_second": {"r²SCAN+rVV10": -10.6, "HSE06-D3(BJ)": -12.1, "rev-vdW-DF2": -10.1, "RPBE": -13.8}, "spread_in_decades": 2.0}]}, {"of": "From the adsorbed complex over saddle 1. The molecule can desorb instead, so this doesn't rank gases by how readily they react.", "rates": [{"celsius": 25, "log10_per_second": {"r²SCAN+rVV10": -31.1, "HSE06-D3(BJ)": -34.7, "rev-vdW-DF2": -28.9, "RPBE": null}, "spread_in_decades": 5.8}, {"celsius": 250, "log10_per_second": {"r²SCAN+rVV10": -13.1, "HSE06-D3(BJ)": -15.2, "rev-vdW-DF2": -11.9, "RPBE": null}, "spread_in_decades": 3.3}]}, {"of": "Backwards from the path's end over saddle 1.", "rates": [{"celsius": 25, "log10_per_second": {"r²SCAN+rVV10": -12.1, "HSE06-D3(BJ)": -14.6, "rev-vdW-DF2": -10.0, "RPBE": -11.7}, "spread_in_decades": 4.6}, {"celsius": 250, "log10_per_second": {"r²SCAN+rVV10": -1.3, "HSE06-D3(BJ)": -2.7, "rev-vdW-DF2": -0.1, "RPBE": -1.0}, "spread_in_decades": 2.6}, {"celsius": 600, "log10_per_second": {"r²SCAN+rVV10": 4.6, "HSE06-D3(BJ)": 3.7, "rev-vdW-DF2": 5.3, "RPBE": 4.7}, "spread_in_decades": 1.6}]}]}, "states": {"about": "All of these are r²SCAN+rVV10's, unless a key names another method. An atom's number is its place in the cell, and a bonded neighbour is any atom within about 1.3 times the sum of the covalent radii, which at a saddle can be a mere contact. Energies count from the surface before the step, with any arriving gas far away. An imaginary wavenumber is from DFT's curvature along a direction that the optimiser's model gave, so its size is roughly a lower limit. Stiff vibrations are the harmonic ones above 1300 cm⁻¹, of the atoms around the reacting bonds alone. A slab's gap and edges are those of the whole thin slab at its k-points, surface states and underside included, so they aren't the material's own. Those points omit Γ, so they can overstate even the slab's gap, and serve only to compare states. Where a molecule has no bound empty level, its LUMO is a state of its box. The dipole is the whole cell's, and is positive where its positive end is on top. Bader's charges are left out where their basins were doubtful, and on a slab with covalent bonds between like atoms, where their signs can mislead. Hirshfeld's are on another scale, and are usually several times smaller. ", "in_order": [{"state": "the surface before the step", "is": "a minimum", "lengths_Å": {"Si46–Si45": 2.35}, "bonded_neighbours_Å": {"Si45": "Si46 2.35, Si54 2.35, Si48 2.35, Si30 2.35", "Si46": "Br64 2.22, Si45 2.35, Si37 2.35, Si43 2.35"}, "hirshfeld_charges_e": {"Si45": -0.02, "Si46": 0.07}, "gap_eV": {"r²SCAN+rVV10": 1.28, "HSE06-D3(BJ)": 1.71}, "band_edges_from_the_vacuum_eV": {"r²SCAN+rVV10": {"highest_filled": -5.68, "lowest_empty": -4.4}, "HSE06-D3(BJ)": {"highest_filled": -6.01, "lowest_empty": -4.29}}, "dipole_e_Å": -0.49}, {"state": "the arriving gas", "is": "a molecule of HF", "lengths_Å": {"F73–H74": 0.92}, "stiff_vibrations_per_cm": [4055], "bonded_neighbours_Å": {"F73": "H74 0.92", "H74": "F73 0.92"}, "hirshfeld_charges_e": {"F73": -0.22, "H74": 0.22}, "homo_lumo_gap_eV": {"r²SCAN+rVV10": 9.72, "HSE06-D3(BJ)": 10.73}}, {"state": "the adsorbed complex", "is": "a minimum off the path, the lowest that was found with the gas whole, which may lie at another site", "energy_eV": -0.21, "lengths_Å": {"F73–H74": 0.93, "H74–Br66": 2.69, "H74–Br64": 2.71}, "stiff_vibrations_per_cm": [3896], "bonded_neighbours_Å": {"Br64": "Si46 2.23", "Br66": "Si48 2.23", "F73": "H74 0.93", "H74": "F73 0.93"}, "hirshfeld_charges_e": {"Br64": -0.04, "Br66": -0.03, "F73": -0.23, "H74": 0.12}, "gap_eV": {"r²SCAN+rVV10": 1.28, "HSE06-D3(BJ)": 1.72}}, {"state": "the path's start", "is": "a minimum", "energy_eV": 0.87, "lengths_Å": {"Si46–F73": 2.64, "Si45–H74": 3.46, "F73–H74": 0.96, "Si46–Si45": 2.36}}, {"state": "saddle 1", "is": "a saddle", "energy_eV": 2.41, "lengths_Å": {"Si46–F73": 1.88, "Si45–H74": 1.72, "F73–H74": 1.31, "Si46–Si45": 2.43}, "angles_deg": {"H74–F73–Si46": 86, "Si45–Si46–F73": 79, "F73–H74–Si45": 132, "Si46–Si45–H74": 62}, "imaginary_wavenumber_per_cm": 953, "bonded_neighbours_Å": {"Si45": "H74 1.72, Si54 2.33, Si30 2.35, Si46 2.43, Si48 2.62", "Si46": "F73 1.88, Br64 2.25, Si37 2.37, Si43 2.40, Si45 2.43", "F73": "Si46 1.88", "H74": "Si45 1.72, Si48 1.77"}, "hirshfeld_charges_e": {"Si45": 0.03, "Si46": 0.12, "F73": -0.14, "H74": 0.01}, "gap_eV": {"r²SCAN+rVV10": 1.28, "HSE06-D3(BJ)": 1.71}, "dipole_e_Å": -0.55, "other_bonds_since_the_reactants": "Si48–H74 formed"}, {"state": "intermediate 1", "is": "a minimum", "energy_eV": 1.48, "lengths_Å": {"Si46–F73": 1.68, "Si45–H74": 1.63, "F73–H74": 2.58, "Si46–Si45": 2.33}, "other_bonds_since_the_reactants": "Si48–H74 formed, and Si45–Si48 parted"}, {"state": "saddle 2", "is": "a saddle", "energy_eV": 2.16, "lengths_Å": {"Si46–F73": 1.62, "Si45–H74": 1.61, "F73–H74": 3.45, "Si46–Si45": 2.75}, "angles_deg": {"H74–F73–Si46": 103, "Si45–Si46–F73": 66, "F73–H74–Si45": 45, "Si46–Si45–H74": 140}, "stiff_vibrations_per_cm": [1540], "bonded_neighbours_Å": {"Si45": "H74 1.61, Si30 2.32, Si54 2.38, Si48 2.56, Si46 2.75", "Si46": "F73 1.62, Br64 2.25, Si37 2.37, Si43 2.39, Si45 2.75", "F73": "Si46 1.62", "H74": "Si45 1.61, Si48 1.71"}, "hirshfeld_charges_e": {"Si45": 0.0, "Si46": 0.18, "F73": -0.18, "H74": -0.05}, "gap_eV": {"r²SCAN+rVV10": 1.18, "HSE06-D3(BJ)": 1.59}, "dipole_e_Å": -0.53, "other_bonds_since_the_reactants": "Si48–H74 formed"}, {"state": "the path's end", "is": "a minimum", "lengths_Å": {"Si46–F73": 1.62, "Si45–H74": 1.51, "F73–H74": 3.74, "Si46–Si45": 3.68}, "stiff_vibrations_per_cm": [1980], "bonded_neighbours_Å": {"Si45": "H74 1.51, F73 2.26, Si48 2.31, Si54 2.31, Si30 2.32", "Si46": "F73 1.62, Br64 2.20, Si37 2.33, Si43 2.33", "F73": "Si46 1.62, Si45 2.26", "H74": "Si45 1.51"}, "hirshfeld_charges_e": {"Si45": 0.03, "Si46": 0.22, "F73": -0.13, "H74": -0.11}, "gap_eV": {"r²SCAN+rVV10": 1.45, "HSE06-D3(BJ)": 1.88}, "dipole_e_Å": -0.45, "other_bonds_since_the_reactants": "Si45–F73 formed"}]}, "structures": {"about": "Positions in Å of the reacting groups and the atoms that hold them, with the vacuum along +z. The minima and saddles are r²SCAN+rVV10's. The slab is periodic in its plane, so two bonded atoms may be printed a cell apart.", "the path's start": "Si30 3.85 2.22 11.44; Si37 5.77 5.53 13.82; Si43 1.91 5.55 13.73; Si45 3.84 2.23 13.81; Si46 3.80 4.46 14.57; Si48 5.77 1.05 14.50; Si54 1.92 1.10 14.54; Br64 3.43 4.68 16.76; F73 5.76 3.41 16.00; H74 5.76 2.71 16.65", "saddle 1": "Si30 3.87 2.21 11.38; Si37 5.75 5.57 13.78; Si43 1.98 5.52 13.83; Si45 3.72 2.26 13.73; Si46 3.92 4.45 14.77; Si48 5.86 0.99 14.56; Si54 1.90 1.08 14.56; Br64 3.27 4.84 16.89; F73 5.27 3.50 15.66; H74 5.02 2.52 14.83", "saddle 2": "Si30 3.83 2.18 11.30; Si37 5.75 5.57 13.89; Si43 1.99 5.49 13.89; Si45 3.81 2.36 13.61; Si46 3.90 4.68 15.08; Si48 5.84 1.09 14.49; Si54 1.93 1.19 14.47; Br64 3.84 5.83 17.02; F73 3.92 3.34 15.98; H74 4.38 0.85 13.63", "the path's end": "Si30 3.84 2.25 11.33; Si37 5.77 5.56 13.82; Si43 1.92 5.57 13.82; Si45 3.84 1.42 13.49; Si46 3.84 4.82 14.89; Si48 5.85 1.04 14.57; Si54 1.83 1.03 14.57; Br64 3.85 5.10 17.07; F73 3.83 3.20 14.89; H74 3.84 0.01 12.93"}, "notes_on_the_results": {"doubts": ["The path's start lies 1.09 eV above the adsorbed complex. No path up to it was converged, so a higher saddle may lie there.", "By intermediate 1, Si45–Si48 parted too. The equation doesn't show that, and the energies include it.", "The path's end has H74 on the far side of Si45 from the bond that parted. "]}, "run_times": ["r²SCAN+rVV10 relaxation in VASP, with the learned potential PET-MAD choosing the steps (72 atoms): 594 s on 16 vCPUs (AMD EPYC).", "r²SCAN+rVV10 single point in VASP, after a rough start in RPBE, 12 runs (72 to 74 atoms): 288 to 524 s each on 32 vCPUs (AMD EPYC, Intel Xeon).", "search for the step's paths with the learned potential PET-MAD and D3(BJ) (74 atoms): 2,895 s on 16 vCPUs (AMD EPYC).", "starts for a second search with the learned potential PET-MAD and D3(BJ) (74 atoms): 125 s on 8 vCPUs (Intel Xeon).", "searches for saddles and their ends with a learned potential, and not DFT (74 atoms): 36 s on one shared H100.", "single points on a second search's paths with the learned potential PET-MAD and D3(BJ) (74 atoms): 26 s on 4 vCPUs (Intel Xeon).", "r²SCAN+rVV10 relaxation in VASP, with the learned potential PET-MAD choosing the steps, 6 runs (72 to 74 atoms): 302 to 827 s each on 32 vCPUs (AMD EPYC, Intel Xeon).", "r²SCAN+rVV10 relaxation of a molecule in VASP, with the learned potential PET-MAD choosing the steps (2 atoms): 112 s on 8 vCPUs (AMD EPYC).", "r²SCAN+rVV10 single point of a molecule in VASP, after a rough start in RPBE (2 atoms): 94 s on 8 vCPUs (AMD EPYC).", "r²SCAN+rVV10 search for saddles and their ends in VASP, with the learned potential PET-MAD choosing the steps (74 atoms): 8,502 s on 32 vCPUs (AMD EPYC).", "search for the lowest product with the learned potential PET-MAD and D3(BJ) (74 atoms): 180 s on 16 vCPUs (AMD EPYC).", "first guesses at the step's saddles with the learned potential PET-MAD and D3(BJ) (74 atoms): 210 s on 16 vCPUs (AMD EPYC).", "relaxations with a learned potential, and not DFT (74 atoms): 61 s on one shared H100.", "checks of the proposed structures with the learned potential PET-MAD and D3(BJ) (74 atoms): 18 s on 8 vCPUs (AMD EPYC).", "rev-vdW-DF2 single point in VASP, after a rough start in RPBE, 6 runs (72 to 74 atoms): 194 to 330 s each on 16 vCPUs (AMD EPYC, Intel Xeon).", "RPBE single point in VASP, after a rough start in RPBE, 6 runs (72 to 74 atoms): 158 to 257 s each on 16 vCPUs (AMD EPYC, Intel Xeon).", "HSE06-D3(BJ) single point in VASP, after a rough start in RPBE, 6 runs (72 to 74 atoms): 1,074 to 2,206 s each on 32 vCPUs (AMD EPYC, Intel Xeon).", "rev-vdW-DF2 single point of a molecule in VASP, after a rough start in RPBE (2 atoms): 34 s on 8 vCPUs (AMD EPYC).", "RPBE single point of a molecule in VASP, after a rough start in RPBE (2 atoms): 20 s on 8 vCPUs (AMD EPYC).", "HSE06-D3(BJ) single point of a molecule in VASP, after a rough start in RPBE (2 atoms): 30 s on 8 vCPUs (AMD EPYC).", "r²SCAN+rVV10 force constants by finite differences in VASP, 5 runs (72 to 74 atoms): 3,994 to 6,615 s each on 32 vCPUs (AMD EPYC, Intel Xeon).", "r²SCAN+rVV10 force constants by finite differences in VASP (2 atoms): 263 s on 8 vCPUs (AMD EPYC)."]}